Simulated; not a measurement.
{"formula": "AgTaO(SeO3)2", "space_group": "Cmcm", "property": "relaxed structure and formation energy", "method": {"name": "r²SCAN+rVV10", "program": "dft", "known_error": "On layered crystals in our tests, it missed measured formation enthalpies by 0.08 eV per atom and volumes by 1.9% on average. Its competing phases and elements may have used any of our builds. Put on one zero, their energies agreed within 0.13 meV per atom in nine of ten, but about one magnetic run in fifty ended in another state."}, "notes": ["A learned potential took the relaxation's first steps, and DFT finished it. No distortion of lower symmetry was looked for, except any that an order of spins or orbitals brings, so the crystal may be unstable against one.", "The values with spin–orbit coupling rest on a further run, with no atom moved. All the others leave it out.", "The hull is built from a list of measured and predicted phases of these elements, in the same method. Most of those were relaxed by a learned potential and then loosely by DFT, which in a few left the potential's cell as it was.", "In our tests the cohesive energies of 22 transition metals missed by 0.4 eV per atom on average, and a compound carries its elements' errors in proportion.", "A label such as O1 counts that element's sites, in the structure's order.", "The formation energy is relative to fcc Ag, bcc Ta, trigonal Se and O₂ molecules.", "Our list of phases has no other structure of this formula, so none was compared.", "r²SCAN+rVV10 puts Cu's and Ag's filled d levels too high, so such a compound's gap is typically 0.8 to 1.5 eV too narrow, and can close.", "With spin–orbit coupling a gap in r²SCAN+rVV10 is usually too narrow, so it needn't be nearer the real one than the gap without."], "values": {"formation_energy_eV_per_atom": -1.496, "energy_above_hull_meV_per_atom": 0, "cohesive_energy_eV_per_atom": 4.85, "band_gap_eV": 2.51, "gap_is_direct": true, "least_direct_gap_eV": 2.51, "density_g_per_cm3": 6.15, "volume_Å3_per_atom": 13.72, "magnetic_order": "none", "formation_energy_with_spin_orbit_eV_per_atom": -1.492, "band_gap_with_spin_orbit_eV": 2.4, "least_direct_gap_with_spin_orbit_eV": 2.43, "dimensions_of_bonding": 2, "is_polar": false, "nearest_neighbours_Å": {"Se–O": 1.66, "Ta–O": 1.93, "Ag–O": 2.42}, "neighbours": {"Ag": "8 O (4 at 2.42 and 4 at 2.96 Å)", "Ta": "6 O (2 at 1.93 and 4 at 1.99 Å) [TaO₆ octahedron]", "Se": "3 O (1 at 1.66 and 2 at 1.75 Å) [SeO₃ trigonal pyramid]", "O1": "2 Ta at 1.93 Å (141° apart)", "O2": "1 Se at 1.66 Å and 2 Ag at 2.42 Å", "O3": "1 Se at 1.75 Å, 1 Ta at 1.99 Å (Se–O–Ta 144°) and 1 Ag at 2.96 Å"}, "shortest_distances_of_other_pairs_Å": {"Ag–Ag": 3.64, "Ta–Ta": 3.64, "Ag–Ta": 3.88}, "lowest_mixture_of_other_formulas": [{"formula": "Ta2O3(SeO3)2", "space_group": "P2_1/c", "share_of_atoms": 0.591, "formation_energy_eV_per_atom": -2.067, "structure_is_by_analogy": true}, {"formula": "Ag2SeO3", "space_group": "P2_1/c", "share_of_atoms": 0.273, "formation_energy_eV_per_atom": -0.593, "structure_is_from": "the Materials Project"}, {"formula": "SeO2", "space_group": "P4_2/mbc", "share_of_atoms": 0.136, "formation_energy_eV_per_atom": -0.753, "structure_is_from": "the Materials Project"}], "energy_above_that_mixture_meV_per_atom": -10}, "measured": ["Measured at an unlisted temperature: a = 10.792 Å, b = 7.828 Å and c = 7.272 Å (Qian et al., RSC Advances, 2016; COD 7226305). The relaxed volume is 1.8% smaller. In the measured cell, the relaxed fractional coordinates put every atom within 0.05 Å of its measured place.", "Measured: band gap 3.55 eV (powder, 295 K, diffuse reflectance).", "Measured: volume 13.96 Å³/atom (293 K, diffraction)."], "structure": {"cell": {"a": 10.675, "b": 7.766, "c": 7.28}, "sites": [["Ag", "4a", 0, 0, 0], ["Ta", "4b", 0, 0.5, 0], ["Se", "8g", 0.2128, 0.2368, 0.25], ["O", "4c", 0, 0.5838, 0.25], ["O", "8g", 0.1469, 0.0425, 0.25], ["O", "16h", 0.1317, 0.3291, 0.0656]], "relaxed_in": "r²SCAN+rVV10", "before_relaxation": {"source": "a measured one from the Crystallography Open Database", "space_group": "Cmcm", "cell": {"a": 10.792, "b": 7.828, "c": 7.272}, "sites": [["Ag", "4a", 0, 0, 0], ["Ta", "4b", 0, 0.5, 0], ["Se", "8g", 0.2093, 0.2401, 0.25], ["O", "4c", 0, 0.5832, 0.25], ["O", "8g", 0.1486, 0.0476, 0.25], ["O", "16h", 0.1308, 0.3314, 0.0659]]}}, "notes_on_the_results": {"notes": ["Through its 8 O, Ag shares edges with 2 Ag, 2 Ta and 4 Se. Through its 6 O, Ta shares edges with 2 Ag, and corners with 2 Ta (Ta–O–Ta 141°) and 4 Se. Through its 3 O, Se shares edges with 2 Ag, and corners with 2 Ta.", "The strongest bonds, judged by their lengths, form layers, and the shortest contact between those is Se–O at 2.81 Å.", "The relaxed crystal is itself among the listed phases, and the Materials Project or the COD lists a sample in its space group.", "No moments survive from a start with parallel spins.", "The band gap is direct, at the zone-boundary point k = (0.5, 0.5, 0). Here k is in the reciprocal axes of the conventional cell."]}, "run_times": {"relaxation_and_ground_state": ["r²SCAN+rVV10 single point, 2 runs (22 atoms): 10 s (3×3×3 k-mesh) and 21 s (36 k-points, spin-polarised) on 4 vCPUs (AMD EPYC).", "r²SCAN+rVV10 relaxation, 2 runs (22 atoms): 10 s (128 k-points, 2 steps) and 13 s (36 k-points, 9 steps) on 16 vCPUs (AMD EPYC).", "r²SCAN+rVV10 single point with band energies, 2 runs (22 atoms, 36 k-points): 7 s (bands at 21 k-points) and 9 s (bands at 53 k-points) on 16 vCPUs (AMD EPYC).", "r²SCAN+rVV10+SOC single point with band energies, 2 runs (22 atoms, 3×3×3 k-mesh): 11 s (bands at 10 k-points) and 15 s (with a search for the band edges over many further k-points) on 16 vCPUs (AMD EPYC).", "Together these used 19 vCPU-minutes."]}}